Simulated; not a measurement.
{"formula": "C14H34N4O4", "space_group": "P-1", "property": "effective masses", "method": {"name": "r²SCAN+rVV10 without spin–orbit coupling or phonons, as the bare bands' conductivity masses, averaged over each edge's carriers at 300 K", "program": "The DFT code and BoltzTraP2 26.3.1"}, "notes": ["A carrier's mass is the harmonic mean over directions.", "The distance to the next band is the least at one k-point, among the states within 0.1 eV of the edge.", "A density-of-states mass gives the effective density of states at 300 K, and can lie under the conductivity mass where a band isn't parabolic.", "Values are capped at 50 mₑ. A heavier mass is only rough, and the interpolation's noise can make it far too light.", "Coordinates of k are in the reciprocal axes of the conventional cell.", "The remaining notes are on the crystal's structure and ground state.", "In a crystal of molecules, the gap in r²SCAN+rVV10 was typically 35 to 45% narrower than by G₀W₀ in our tests."], "caution": "Some of these results are doubtful; see the notes after them.", "structure": {"cell": {"a": 5.107, "b": 7.276, "c": 11.873, "alpha": 86.36, "beta": 80.02, "gamma": 76.03}, "sites": [["C", "2i", 0.0243, 0.3595, 0.1373], ["C", "2i", 0.0624, 0.9135, 0.9631], ["C", "2i", 0.1124, 0.631, 0.2375], ["C", "2i", 0.1487, 0.1859, 0.064], ["C", "2i", 0.2367, 0.4595, 0.1624], ["C", "2i", 0.3273, 0.7255, 0.2645], ["C", "2i", 0.4194, 0.7643, 0.5782], ["H", "2i", -0.0001, 0.5872, 0.3178], ["H", "2i", 0.0364, 0.2654, 0.8047], ["H", "2i", 0.0873, 0.6829, 0.7818], ["H", "2i", 0.1276, 0.5409, 0.9056], ["H", "2i", 0.1783, 0.9549, 0.8827], ["H", "2i", 0.2127, 0.8129, 1.0062], ["H", "2i", 0.1916, 0.8206, 0.419], ["H", "2i", 0.1672, 0.9962, 0.6541], ["H", "2i", 0.1605, 0.2857, 0.431], ["H", "2i", 0.2653, 0.2273, 0.9838], ["H", "2i", 0.2984, 0.0861, 0.1078], ["H", "2i", 0.2844, 0.4545, 0.4921], ["H", "2i", 0.3482, 0.5033, 0.0816], ["H", "2i", 0.3896, 0.3589, 0.2041], ["H", "2i", 0.4267, 0.7856, 0.1866], ["H", "2i", 0.4862, 0.6216, 0.3011], ["H", "2i", 0.5173, 0.9832, 0.6507], ["O", "2i", 0.2116, 0.8788, 0.3418], ["O", "2i", 0.2274, 0.7037, 0.5497], ["N", "2i", 0.3193, 0.3277, 0.4537], ["N", "2i", 0.3651, 0.921, 0.6399]], "relaxed_in": "r²SCAN+rVV10", "starting_structure": "a measured one from the Crystallography Open Database"}, "values": {"electron_mass_mₑ": 2.7, "electron_masses_by_direction_mₑ": {"at 7° from a": 1.2, "at 10° from [01−1]": 5.1, "at 22° from [1−1−1]": 11}, "electron_density_of_states_mass_mₑ": 3.6, "effective_density_of_conduction_states_at_300_K_per_cm3": 1.7e+20, "conduction_bottom_at": "zone-boundary point k = (0, 0, 0.5)", "distance_to_the_next_conduction_band_eV": 0.13, "hole_mass_mₑ": 39, "hole_masses_by_direction_mₑ": {"at 4° from b": 19, "at 16° from the normal to the ab plane": "over 50", "at 19° from a": "over 50"}, "hole_density_of_states_mass_mₑ": 19, "effective_density_of_valence_states_at_300_K_per_cm3": 2e+21, "valence_top_at": "near k = (0.42, −0.33, 0.44)", "distance_to_the_next_valence_band_eV": 0.04}, "ground_state": {"method": "r²SCAN+rVV10", "program": "dft", "energy_above_hull_meV_per_atom": 57, "magnetic_order": "none"}, "notes_on_the_results": {"notes": ["Holes, whose edge lies at a point near k = (0.42, −0.33, 0.44): 19.1 mₑ at 4° from b, 56 at 16° from the normal to the ab plane and 170 at 19° from a, with a harmonic mean of 39.3. Their density-of-states mass, with all bands and valleys, is 18.7 mₑ. At the edge's own wavevector, the next band lies 0.15 eV lower. Among the states within 0.1 eV of the edge, that vertical distance falls to about 0.04 eV.", "The remaining notes are on the crystal's structure and ground state.", "Its volume ends 9% smaller than in the measured structure from which it began. The calculation leaves out thermal and zero-point expansion."], "on_the_method": {"known_error": "We have no test on crystals of molecules or on bands as narrow as its holes', whose masses depend strongly on the functional, and whose real carriers often hop as small polarons."}}, "run_times": {"this_property": ["r²SCAN+rVV10 single point with band energies, 6 runs (56 atoms, 30 k-points): from 11 s (bands at 1 k-point) to 30 s (bands at 320 k-points) on 16 vCPUs (AMD EPYC), summing to 2.0 min.", "BoltzTraP2, band interpolation and Boltzmann transport (56 atoms, 8 bands, 591 irreducible k-points): 7 s on 4 vCPUs (AMD EPYC).", "Together these used 33 vCPU-minutes."]}}